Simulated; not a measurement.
{"film": "amorphous In–Ga–Zn oxide (In:Ga:Zn = 2:1:1)", "defect": "an oxygen vacancy", "method": "Plane-wave PAW DFT in VASP 6.6.1, with the potentials In_d, Ga_d_GW, Zn, O and H, at 450 eV, in a periodic amorphous cell of about 72 metal atoms, made self-consistent at the one k-point (¼, ¼, ¼). Each run begins with a rough one in PBEsol, which in a charged cell gives a BRMIX warning, as it starts from neutral atoms. Every run is a single point at a structure that r²SCAN relaxed in our DFT code, in a cell that a learned potential had quenched. A defect's structure is a minimum from a search about one site. It needn't be the lowest there, nor its charge the stable one. The cell has one defect for about 100 O, and a uniform background cancels any charge. Its O are matched to the perfect film's by the least movement, which also names any vacant site, and a distance from the defect is from the nearest of that site and its H. r²SCAN and LAK are meta-GGAs, and HSE06 is a screened hybrid. A quadrupole coupling, as NMR sees it, is C_Q = eQV_zz/h, where V_zz is the largest principal value in size of the electric field gradient at the nucleus, with the atoms at rest and no spin. η is that tensor's asymmetry, from 0 to 1, and near 1 the sign of C_Q means little. Q is 2.85783 for ²H, −25.58 for ¹⁷O, 772 for ¹¹⁵In, 107 for ⁷¹Ga and 122 for ⁶⁷Zn, in mb (Pyykkö, Mol. Phys. 116, 1328, 2018), the last good to 8%. The cores are frozen, so their polarisation is left out. The atoms described are any H, any hydroxyl's O, the nearest metal to any H on metal and, where electrons are trapped, the nearby metal or pair of metals whose spheres gain most s electrons in r²SCAN. Beside an H, those must also match the metals that hold the electrons in our DFT code. If that leaves no O or no metal, the most changed one is added, which is that within 4 Å whose 1s level the defect moves most, up or down. In, Ga and Zn count as bonded to O within 2.65, 2.35 and 2.5 Å, and to H within 2.45, 2.2 and 2.25, and H to O within 1.3.", "film's_making": "The film is modelled by 8 cubic, periodic and stoichiometric cells of 171 atoms, with no surface and no hydrogen of their own. A learned potential cooled each from a melt, at 10 K/ps from 1,900 to 700 K, at no pressure. r²SCAN relaxed the cells to zero pressure, though a cube keeps a shear stress of about 1 GPa, and aged them: it put a vacancy (neutral, and +2) or a proton at each O, or a hydride beside each metal atom, relaxed, undid that and relaxed again, and kept any form that was over 0.04 eV lower with no O–O or metal–metal bond. A wider search can still find lower ones. A sputtered or ALD film isn't made so, and its structure may differ.", "known_errors": "Against PySCF's r²SCAN with all electrons in 11 small molecules, the gradients at In, Ga and Zn were on average 10 to 12% too small with the usual potentials, and 2 to 4% with semicore ones, which free the next s and p shells. With either they were about 4% too small at O, and 3% too large at H. In four cells of amorphous InGaZnO₄, semicore potentials raised In's by 10%, Ga's by 9% and Zn's by 4%. No value here is corrected for that. In five defects' cells with the usual potentials, a cutoff of 600 eV or four k-points moved an element's in r²SCAN by under 1% on average. No larger cell was tried, and no second code has repeated a film.", "lab_check": "Against seven measured couplings of Zn, Ga and O in crystalline oxides and hydroxides, r²SCAN's median miss was 20%, which misses our bar of 15%, LAK's 20% and HSE06's 18%. r²SCAN's were 20 to 26% too small at three Ga, 43% at the one Zn, and up to 17% too large at three O. With semicore potentials, which we tried afterwards, its median miss was 18%. We found none at In or H, or in a film.", "series": "Quadrupole couplings: oxygen vacancies in amorphous In–Ga–Zn oxide (In:Ga:Zn = 2:1:1)", "cell": {"name": "cell 6, site 108", "atoms_with_no_defect": "In36 Ga18 Zn18 O99", "side_Å": 13.0, "film's_density_g/cm³": 6.1}, "charge": "0", "metals_about_the_vacant_site_in_the_perfect_film": "InGaZn2", "atoms_within_4_Å_of_the_defect_or_described_below,_by_their_numbers_in_this_cell,_xyz_in_Å": "the vacant site: 0.00 0.00 0.00; In 15: 0.67 -1.05 0.77; Ga 41: -1.12 -0.34 -1.34; Zn 57: -0.90 1.34 0.80; O 138: 0.02 1.64 -1.66; O 126: 0.02 0.93 2.42; O 81: 1.06 -2.26 -0.98; Zn 54: 1.80 1.93 -1.03; O 162: -2.26 -1.74 -0.47; O 103: -0.28 -0.66 -2.99; O 98: 2.69 -0.89 1.32; O 97: 0.09 -1.68 2.67; O 115: 2.24 2.07 0.92; O 95: -2.93 1.36 0.94; O 104: -2.80 0.48 -1.82; O 167: -0.89 3.26 0.47; Ga 43: 0.94 -2.05 -2.87; Ga 50: -0.86 -0.29 3.55; Zn 62: 1.74 1.69 2.82; Zn 56: 3.65 0.71 0.70; In 21: -3.85 -0.33 -0.06; O 134: 3.54 1.02 -1.33", "about_this_form": ["In r²SCAN this form's highest filled level lies 0.3 to 0.7 eV under the conduction edge. "], "nuclei": [{"nucleus": "¹⁷O of atom 138", "is": "the most changed O within 4 Å", "neighbours_(and_how_many_O_each_metal_has)": "Zn at 1.91 Å (4 O), In at 2.09 Å (5 O), In at 2.16 Å (6 O), Ga at 2.31 Å (4 O)", "from_the_defect_Å": 2.34, "in_the_perfect_film": "Zn at 1.92 Å (4 O), In at 2.04 Å (5 O), In at 2.07 Å (6 O), Ga at 2.33 Å (5 O)", "moved_from_there_Å": 0.21, "in_the_perfect_film_in_r²SCAN": {"C_Q_MHz": 2.63, "η": 0.5}, "C_Q_MHz": {"r²SCAN": 2.05, "LAK": 2.0, "HSE06": 2.06}, "η": {"r²SCAN": 0.77, "LAK": 0.85, "HSE06": 0.79}}, {"nucleus": "¹¹⁵In of atom 15", "is": "a metal with a share of the trapped electrons", "neighbours": "O at 2.08, 2.09 and 2.17 Å; nearest metal Zn at 2.86 Å", "from_the_defect_Å": 1.47, "in_the_perfect_film": "O at 2.08, 2.09, 2.11, 2.12 and 2.25 Å; nearest metal Zn at 3.16 Å", "moved_from_there_Å": 0.68, "s_electrons_gained_in_r²SCAN": 0.09, "in_the_perfect_film_in_r²SCAN": {"C_Q_MHz": -167, "η": 0.33}, "C_Q_MHz": {"r²SCAN": 285, "LAK": 287, "HSE06": 302}, "η": {"r²SCAN": 0.49, "LAK": 0.53, "HSE06": 0.52}}, {"nucleus": "⁷¹Ga of atom 41", "is": "a metal with a share of the trapped electrons", "neighbours": "O at 1.89, 1.93, 2.01 and 2.31 Å; nearest metal Zn at 2.73 Å", "from_the_defect_Å": 1.78, "in_the_perfect_film": "O at 1.86, 1.87, 1.90, 1.98 and 2.33 Å; nearest metal In at 3.02 Å", "moved_from_there_Å": 0.13, "s_electrons_gained_in_r²SCAN": 0.07, "in_the_perfect_film_in_r²SCAN": {"C_Q_MHz": 23.8, "η": 0.32}, "C_Q_MHz": {"r²SCAN": 18.5, "LAK": 19.3, "HSE06": 19.3}, "η": {"r²SCAN": 0.64, "LAK": 0.66, "HSE06": 0.63}}], "other_atoms_within_4_Å": {"columns": "the atom (and its neighbours), its distance from the defect in Å, C_Q in MHz in the perfect film in r²SCAN, the same here in r²SCAN, LAK and HSE06, and η here in r²SCAN", "rows": ["Zn 57 (3 O, was 4 O) 1.80 17.8 -18.5 -18.3 -18.8 0.88", "O 126 (GaZn2) 2.59 5.61 4.61 4.35 4.74 0.07", "O 81 (In2Ga) 2.68 3.94 4.06 3.67 4.32 0.67", "Zn 54 (4 O) 2.83 26.7 -22.1 -22.5 -23.2 0.79", "O 162 (InGa2) 2.89 5.69 5.57 5.22 5.83 0.69", "O 103 (InGa2) 3.08 5.45 5.60 5.26 5.83 0.20", "O 98 (InZn3) 3.12 -1.59 2.00 1.80 2.11 0.64", "O 97 (In2Ga) 3.16 3.98 4.51 4.09 4.78 0.42", "O 115 (InZn3) 3.19 -1.85 1.71 1.54 1.83 0.77", "O 95 (In3Zn) 3.37 -1.80 1.85 1.72 1.97 0.64", "O 104 (InGa2) 3.38 5.12 4.93 4.59 5.14 0.93", "O 167 (In2GaZn) 3.41 -2.68 -2.67 -2.58 -2.71 0.81", "Ga 43 (4 O) 3.65 15.7 14.3 14.3 14.6 0.41", "Ga 50 (5 O) 3.66 -7.9 6.1 6.2 6.4 0.74", "Zn 62 (4 O) 3.72 28.3 30.5 31.1 30.9 0.05", "Zn 56 (4 O) 3.78 13.3 12.1 12.4 12.3 0.42", "In 21 (6 O) 3.86 138 148 147 157 0.32", "O 134 (InZn3) 3.91 -1.78 -1.81 -1.69 -1.89 0.93"]}, "run_times": ["r²SCAN ground state, with core levels and field gradients, in VASP, 2 runs (170 to 171 atoms): 400 to 719 s each on 16 vCPUs (AMD EPYC, Intel Xeon).", "LAK ground state, with core levels and field gradients, in VASP (170 atoms): 782 s on 16 vCPUs (AMD EPYC).", "HSE06 ground state, with core levels and field gradients, in VASP (170 atoms): 4,190 s on 16 vCPUs (AMD EPYC)."]}